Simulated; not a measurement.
{"formula": "K2AcReN4", "space_group": "I-4", "property": "spin–orbit splittings at the band edges", "method": {"name": "r²SCAN with spin–orbit coupling", "program": "dft", "known_error": "In our tests on 11 semiconductors with no atom heavier than tellurium, r²SCAN's split-off energies were typically 5% under the measured ones (in Carrier and Wei, arXiv:cond-mat/0403409), while its gaps are usually too narrow, and its spin splittings have had only one test against measurement (Sakano et al., arXiv:1205.3005)."}, "notes": ["The bands, and so the gap, were made self-consistent with spin–orbit coupling, with no atom moved.", "Coordinates of k are in the reciprocal axes of the conventional cell.", "The remaining notes are on the crystal's structure and ground state.", "The gap in r²SCAN is typically 20 to 30% too narrow, by our tests."], "structure": {"cell": {"a": 6.264, "c": 8.496}, "sites": [["K", "2a", 0, 0, 0], ["K", "2c", 0, 0.5, 0.25], ["Ac", "2b", 0, 0, 0.5], ["Re", "2d", 0, 0.5, 0.75], ["N", "8g", 0.1538, 0.3122, 0.6323]], "relaxed_in": "r²SCAN", "starting_structure": "a calculated one from the Alexandria database"}, "values": {"r²SCAN_gap_without_the_coupling_eV": 2.13, "r²SCAN_gap_with_the_coupling_eV": 2.05, "valence_top_at": "near k = (0.01, 0.01, 0)", "conduction_bottom_at": "near k = (0.01, 0.01, 0)", "valence_spin_splitting_meV": 0, "valence_spin_splitting_coefficient_α_eV_Å": "under 0.05", "conduction_spin_splitting_meV": 4, "conduction_spin_splitting_coefficient_α_eV_Å": 0.15}, "ground_state": {"method": "r²SCAN", "program": "dft", "energy_above_hull_meV_per_atom": 26, "magnetic_order": "none"}, "notes_on_the_results": {"notes": ["Without the coupling, neither edge is a threefold level that lies clear of the other bands, so no split-off energy is given.", "Spins at the valence edge: the band's two branches lie within 1 meV of each other. Near Γ they have no splitting that is linear in k, or one with a coefficient under 0.05 eV Å. The fit gives about 0.015, which is too small to be resolved here.", "Spins at the conduction edge: the band's two branches lie 4.4 meV apart. The edge lies 0.015 Å⁻¹ from Γ, where time reversal makes them meet, and 1.1 meV lower than the band there. Near Γ they part by 2αk, with a linear coefficient α of 0.15 eV Å across [0 0 1] and next to nothing along it. The spins turn the opposite way to k as k goes round the point, in Dresselhaus's pattern. Their component along any one axis makes up at most 50% of their squared length, with each direction of k weighted by its splitting squared. Rashba's pattern makes up 0% of the spins' squared length, with the same weights."]}, "run_times": {"this_property": ["r²SCAN+SOC single point with band energies (8 atoms, 4×4×4 k-mesh, with a search for the band edges over many further k-points): 43 s on 16 vCPUs (AMD EPYC)."]}}